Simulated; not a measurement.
{"formula": "Lu2MgS4", "space_group": "Fd-3m", "property": "Bader charges", "method": {"name": "r²SCAN, with Bader's analysis of the density", "program": "our DFT code", "known_error": "In our tests on over 100 crystals, our DFT code's and VASP's mean charges of an element differed by 0.01 e in the median, and by about 0.3 e at most, in perchlorates, where our DFT code's match a calculation with all the electrons."}, "notes": ["A Bader charge is not an oxidation state: in a salt it's usually smaller, and in an alloy it also counts how the atoms share the space.", "Our own script averages the atoms' charges, and gives any maximum of the density on a bond between two like atoms of a non-metal or metalloid to those atoms.", "The remaining notes are on the crystal's structure and ground state.", "The gap in r²SCAN is typically 20 to 30% too narrow, by our tests."], "caution": "The crystal's structure or ground state is in some doubt; see the notes after the results.", "values": {"mean_charges_e": {"Lu": 2.01, "Mg": 1.69, "S": -1.43}, "mean_basin_volumes_Å3": {"Lu": 13.6, "Mg": 6.7, "S": 32.5}}, "structure": {"origin_choice": 2, "cell": {"a": 10.95}, "sites": [["Lu", "16c", 0, 0, 0], ["Mg", "8b", 0.375, 0.375, 0.375], ["S", "32e", 0.2443, 0.2443, 0.2443]], "relaxed_in": "r²SCAN", "starting_structure": "a measured one from the Crystallography Open Database"}, "ground_state": {"method": "r²SCAN", "program": "our DFT code", "energy_above_hull_meV_per_atom": 0, "magnetic_order": "none"}, "notes_on_the_results": {"notes": ["The remaining notes are on the crystal's structure and ground state.", "Learned potentials relaxed some other structures of this formula and put them higher, and DFT didn't calculate them, so one may still be lower."]}, "run_times": {"this_property": ["Our DFT code, r²SCAN single point with Bader charges (14 atoms, 5×5×5 k-mesh): 16 s on 4 vCPUs (AMD EPYC)."]}}